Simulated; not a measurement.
{"formula": "Mg3VIr4", "space_group": "P4/mmm", "property": "Bader charges", "method": {"name": "r²SCAN, with Bader's analysis of the density", "program": "our DFT code", "known_error": "In our tests on over 100 crystals, our DFT code's and VASP's mean charges of an element differed by 0.01 e in the median, and by about 0.3 e at most, in perchlorates, where our DFT code's match a calculation with all the electrons."}, "notes": ["Sites are numbered by element in the order of the structure's list, and are given only where an element's atoms differ by 0.05 e or more.", "A Bader charge is not an oxidation state: in a salt it's usually smaller, and in an alloy it also counts how the atoms share the space.", "Our own script averages the atoms' charges, and gives any maximum of the density on a bond between two like atoms of a non-metal or metalloid to those atoms.", "Electrons between the atoms, as in an electride, count as an atom's unless the density has a maximum there.", "The values leave out spin–orbit coupling.", "The remaining notes are on the crystal's structure and ground state.", "r²SCAN can give a metal moments that are too large, or that the real one lacks, and can choose the wrong order."], "caution": "The crystal's structure or ground state is in some doubt; see the notes after the results.", "structure": {"cell": {"a": 3.045, "c": 12.469}, "sites": [["Mg", "1a", 0, 0, 0], ["Mg", "2g", 0, 0, 0.2467], ["V", "1b", 0, 0, 0.5], ["Ir", "2h", 0.5, 0.5, 0.1243], ["Ir", "2h", 0.5, 0.5, 0.3839]], "relaxed_in": "r²SCAN", "starting_structure": "a calculated one from the Alexandria database"}, "values": {"mean_charges_e": {"Mg": 1.62, "V": 1.37, "Ir": -1.56}, "charges_of_unlike_sites_e": {"Ir1": -1.68, "Ir2": -1.43}, "mean_basin_volumes_Å3": {"Mg": 4.7, "V": 8.6, "Ir": 23.2}}, "ground_state": {"method": "r²SCAN", "program": "our DFT code", "energy_above_hull_meV_per_atom": 74, "magnetic_order": "antiferromagnetic", "kind_of_order_is_decided_in_this_method": false}, "notes_on_the_results": {"notes": ["The remaining notes are on the crystal's structure and ground state.", "The crystal lies 74 meV per atom above another structure of this formula, one built by analogy with a form of UMg₃Ir₄, in space group P4/mmm too but with its atoms arranged differently.", "The magnetic order is undecided, since the lowest states are too close to rank with confidence."]}, "run_times": {"this_property": ["Our DFT code, r²SCAN single point with Bader charges (16 atoms, 392 k-points, spin-polarised): 25 s on 16 vCPUs (AMD EPYC)."]}}